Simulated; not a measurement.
{"formula": "Cs5AgSb2", "space_group": "R-3m", "property": "Bader charges", "method": {"name": "r²SCAN+rVV10, with Bader's analysis of the density", "program": "our DFT code", "known_error": "In our tests on over 100 crystals, our DFT code's and VASP's mean charges of an element differed by 0.01 e in the median, and by about 0.3 e at most, in perchlorates, where our DFT code's match a calculation with all the electrons."}, "notes": ["Sites are numbered by element in the order of the structure's list, and are given only where an element's atoms differ by 0.05 e or more.", "A Bader charge is not an oxidation state: in a salt it's usually smaller, and in an alloy it also counts how the atoms share the space.", "Our own script averages the atoms' charges, and gives any maximum of the density on a bond between two like atoms of a non-metal or metalloid to those atoms.", "The values leave out spin–orbit coupling.", "The remaining notes are on the crystal's structure and ground state.", "The gap in r²SCAN+rVV10 is typically 20 to 30% too narrow, by our tests."], "structure": {"cell": {"a": 6.421, "c": 30.052}, "sites": [["Cs", "3a", 0, 0, 0], ["Cs", "6c", 0, 0, 0.1379], ["Cs", "6c", 0, 0, 0.2836], ["Ag", "3b", 0, 0, 0.5], ["Sb", "6c", 0, 0, 0.4113]], "relaxed_in": "r²SCAN+rVV10", "starting_structure": "a calculated one from the Alexandria database"}, "values": {"mean_charges_e": {"Cs": 0.67, "Ag": -0.47, "Sb": -1.43}, "charges_of_unlike_sites_e": {"Cs1": 0.68, "Cs2": 0.69, "Cs3": 0.64}, "mean_basin_volumes_Å3": {"Cs": 41.2, "Ag": 33.5, "Sb": 59.0}}, "ground_state": {"method": "r²SCAN+rVV10", "program": "our DFT code", "energy_above_hull_meV_per_atom": 0, "magnetic_order": "none"}, "run_times": {"this_property": ["Our DFT code, r²SCAN+rVV10 single point with Bader charges (8 atoms, 108 k-points): 33 s on 4 vCPUs (Intel Xeon)."]}}